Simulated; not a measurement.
{"formula": "EuSc3(BO3)4", "space_group": "C2/c", "property": "refractive index and optical absorption", "method": {"name": "r²SCAN by independent particles, moved to HSE06's gap, without excitons, local fields, phonons or spin–orbit coupling", "program": "dft", "known_error": "We have no test on magnets, and in our tests on 54 other crystals with direct gaps over 1.2 eV, it missed the refractive index measured below the gap by 3% on average."}, "notes": ["Spin–orbit coupling, which is left out, splits a partly filled f shell, and may change the gap and this spectrum markedly.", "The onsets share the error of HSE06's gap. We have no test on trivalent europium, whose empty 4f level may set the gap, and in our tests on three chalcogenides of divalent europium, whose gaps start from 4f levels, HSE06 was 1 to 1.5 eV narrower than the measured gap.", "The remaining notes are on the crystal's structure and ground state.", "r²SCAN puts Eu's filled 4f levels too high, which narrows the gap of a compound of divalent Eu or closes it, and its volume can be 5% too small. It also binds trivalent Eu too weakly, by about 0.6 eV for each Eu atom beyond its usual error, in our test against measurement.", "Beside the open 4f shell of trivalent Ce, Eu or Yb, the gap in r²SCAN usually opens at the 4f levels, and was 4 to 8 times too narrow in our tests on five oxides.", "r²SCAN can choose the wrong magnetic order, or give one to a crystal that really has none."], "caution": "Some of these results are doubtful; see the notes after them.", "values": {"refractive_index_at_long_wavelengths": 1.84, "electronic_permittivity": 3.38, "refractive_index_at_589_nm": 1.95, "refractive_index_at_589_nm_by_polarisation": {"at 37° from a": 1.82, "along b": 1.94, "at 52° from c": 2.08}, "birefringence_at_long_wavelengths": 0.145, "birefringence_at_589_nm": 0.262, "abbe_number": null, "onset_of_direct_absorption_at_1_per_μm_eV": 2.52, "onset_above_band_gap_eV": 0.0, "onset_of_direct_absorption_at_10_per_μm_eV": 2.56, "direct_absorption_at_589_nm_per_μm": 0, "efficiency_of_an_ideal_solar_cell_0.5_μm_thick_by_direct_absorption_percent": 12.0}, "structure": {"cell": {"a": 7.599, "b": 9.876, "c": 12.04, "beta": 105.32}, "sites": [["Eu", "4e", 0, 0.0421, 0.25], ["Sc", "4e", 0, 0.5703, 0.25], ["Sc", "8f", 0.0479, 0.2493, 0.5272], ["B", "8f", 0.2023, 0.3026, 0.2253], ["B", "8f", 0.2422, 0.0239, 0.9977], ["O", "8f", 0.065, 0.2382, 0.1465], ["O", "8f", 0.0928, 0.0869, 0.9263], ["O", "8f", 0.1171, 0.4036, 0.932], ["O", "8f", 0.1665, 0.2787, 0.7057], ["O", "8f", 0.2095, 0.4401, 0.2412], ["O", "8f", 0.2526, 0.3847, 0.5051]], "relaxed_in": "r²SCAN", "starting_structure": "a measured one from the Crystallography Open Database"}, "ground_state": {"method": "r²SCAN", "program": "dft", "energy_above_hull_meV_per_atom": 11, "magnetic_order": "ferromagnetic", "kind_of_order_is_decided_in_this_method": false}, "notes_on_the_results": {"notes": ["Every transition is moved up by 2.25 eV, which makes the least direct gap 2.52 eV, as in HSE06. That is also its band gap.", "The transition across r²SCAN's least direct gap, at Γ, is weak: its Kane energy 2|p|²/m is 0.01 eV, as a mean over polarisations. That is summed over the 2 transitions within about 0.03 eV of the lowest. No transition at that point up to 3.0 eV higher has a mean Kane energy of 1 eV. But absorption is strong just above that gap, so the transition across the least direct gap doesn't describe the edge.", "The polarisations' onsets lie close together: their spread, from where one reaches 1 per μm to where all do, is 0.03 eV.", "Up to 10 eV, the mean ε₂, smoothed by 0.1 eV, has peaks of 2.1 at 2.7 eV and 3.5 at 8.9 eV.", "The mean index rises by 0.4861 from 656 to 486 nm, for an Abbe number of 2.0, which doesn't count, since the crystal absorbs at or near those wavelengths.", "Sunlight (AM1.5G) offers 6.0 mA/cm² above the band gap of 2.52 eV, of which a film 500 nm thick on a mirror, with no reflection at its front, absorbs 5.9. With only the radiative loss of a perfect absorber with that gap, a film's efficiency would be 12.0%. That is as uncertain as the absorption near the edge.", "The shift exceeds the gap that it corrects, so the strength of the absorption near the edge is uncertain. Where that absorption is strong, the index is uncertain too, even at long wavelengths. In a magnet one shift for all transitions is crude, and those within an ion's own shell, which colour many such crystals, are missing. Local fields, which are strong in a molecule or a molecular ion, would lower the index most along its bonds, and can halve the birefringence. r²SCAN misplaces the f levels of Eu, so the transitions from or to them are unreliable.", "The remaining notes are on the crystal's structure and ground state.", "Its Eu has a moment of about 6 μB, which marks it as trivalent, or nearly so. The real trivalent ion has no moment in its ground state, since its orbital moment, which is left out here, cancels its spin. r²SCAN also puts its one empty majority-spin 4f level at or just above the Fermi level, which closes any real gap or makes it far too narrow.", "The magnetic order is undecided, since the lowest states are too close to rank with confidence."]}, "run_times": {"this_property": ["HSE06 single point with band energies (40 atoms, 18 k-points, bands at 6 k-points, spin-polarised): 1.7 min on 16 vCPUs (AMD EPYC).", "r²SCAN single point with independent-particle optics (40 atoms, 96 k-points, 48-point k-mesh for the optics, 296 bands, k·p interpolation between the k-points, spin-polarised): 2.0 min on 16 vCPUs (AMD EPYC).", "r²SCAN single point with independent-particle optics (40 atoms, 96 k-points, 1 k-point for the optics, 99 empty bands, spin-polarised): 2.3 min on 16 vCPUs (AMD EPYC).", "Together these used 97 vCPU-minutes."]}}